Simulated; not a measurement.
{"formula": "YIrGe", "space_group": "P-62m", "property": "relaxed structure and formation energy", "method": {"name": "r²SCAN", "program": "our DFT code", "known_error": "On alloys and other crystals with few anions or none in our tests, it missed measured formation enthalpies by 0.05 eV per atom and volumes by 1.5% on average. Its competing phases and elements may have used any of our builds. Put on one zero, their energies agreed within 0.13 meV per atom in nine of ten, but about one magnetic run in fifty ended in another state."}, "notes": ["A learned potential took the relaxation's first steps, and DFT finished it. No distortion of lower symmetry was looked for, except any that an order of spins or orbitals brings, so the crystal may be unstable against one.", "The values with spin–orbit coupling rest on a further run, with no atom moved. All the others leave it out. In our tests on six compounds, our DFT code and VASP differed by 0.01 eV per atom on average in the coupling's effect on the formation energy.", "The hull is built from a list of measured and predicted phases of these elements, in the same method. Most of those were relaxed by a learned potential and then loosely by DFT, which in a few left the potential's cell as it was.", "In our tests the cohesive energies of 22 transition metals missed by 0.4 eV per atom on average, and a compound carries its elements' errors in proportion.", "The states at the Fermi level are averaged over about 0.1 eV.", "A label such as Ge1 counts that element's sites, in the structure's order.", "The formation energy is relative to hcp Y (ferromagnetic in r²SCAN, unlike the real metal; the moments lower that metal by about 40 meV per Y atom), fcc Ir and diamond Ge."], "values": {"formation_energy_eV_per_atom": -0.985, "energy_above_hull_meV_per_atom": 32, "cohesive_energy_eV_per_atom": 6.03, "band_gap_eV": 0.0, "states_at_fermi_level_per_eV_per_atom": 0.27, "unenhanced_sommerfeld_coefficient_mJ_per_K2_per_mol_of_atoms": 0.64, "density_g_per_cm3": 10.66, "volume_Å3_per_atom": 18.37, "magnetic_order": "none", "formation_energy_with_spin_orbit_eV_per_atom": -0.973, "band_gap_with_spin_orbit_eV": 0.0, "states_at_fermi_level_with_spin_orbit_per_eV_per_atom": 0.28, "dimensions_of_bonding": 3, "is_polar": false, "nearest_neighbours_Å": {"Ir–Ge": 2.59, "Y–Ge": 2.87}, "neighbours": {"Y": "5 Ge (1 at 2.87 and 4 at 2.89 Å), 6 Ir (2 at 3.12 and 4 at 3.21 Å) and 4 Y at 3.58 Å", "Ir": "4 Ge (2 at 2.59 and 2 at 2.69 Å), 2 Ir at 2.83 Å and 6 Y (2 at 3.12 and 4 at 3.21 Å)", "Ge1": "6 Ir at 2.59 Å and 3 Y at 2.87 Å", "Ge2": "3 Ir at 2.69 Å and 6 Y at 2.89 Å"}, "shortest_distances_of_other_pairs_Å": {"Ge–Ge": 3.97}, "lowest_mixture_of_other_formulas": [{"formula": "Y3Ir2Ge3", "space_group": "Cmcm", "share_of_atoms": 0.635, "formation_energy_eV_per_atom": -1.017, "structure_is_by_analogy": true}, {"formula": "Y4Ir7Ge6", "space_group": "Im-3m", "share_of_atoms": 0.27, "formation_energy_eV_per_atom": -0.942, "structure_is_by_analogy": true}, {"formula": "YIr2", "space_group": "Fd-3m", "share_of_atoms": 0.095, "formation_energy_eV_per_atom": -0.872, "structure_is_from": "the Materials Project"}], "energy_above_that_mixture_meV_per_atom": -2}, "structure": {"cell": {"a": 6.885, "c": 4.028}, "sites": [["Y", "3f", 0.4173, 0, 0], ["Ir", "3g", 0.7625, 0, 0.5], ["Ge", "1a", 0, 0, 0], ["Ge", "2d", "1/3", "2/3", 0.5]], "relaxed_in": "r²SCAN", "before_relaxation": {"source": "a calculated one from the Open Quantum Materials Database", "space_group": "P-62m", "cell": {"a": 6.922, "c": 4.058}, "sites": [["Y", "3f", 0.4183, 0, 0], ["Ir", "3g", 0.761, 0, 0.5], ["Ge", "1a", 0, 0, 0], ["Ge", "2d", "1/3", "2/3", 0.5]]}}, "notes_on_the_results": {"notes": ["The crystal lies 32 meV per atom above another structure of this formula, one from the Materials Project in space group Pnma. That structure has a formation energy of −1.017 eV per atom and 18.7 Å³ per atom, and is listed with 12 atoms in its primitive cell. On its own mesh of k-points, that structure's gap is zero in r²SCAN. The Materials Project or the COD lists a sample in that space group.", "No lower state came from starting with parallel spins.", "Its electrons could fill whole bands, but these overlap the next by at least 1.85 eV."]}, "run_times": {"relaxation_and_ground_state": ["The learned potential PET-MAD, first guess at the structure, which DFT may not use (9 atoms): 10 s on 4 vCPUs (AMD EPYC).", "Our DFT code, r²SCAN single point, 5 runs (9 atoms): from 11 s (225 k-points, light settings) to 26 s (588 k-points) on 4 vCPUs (Intel Xeon), summing to 1.8 min.", "Our DFT code, r²SCAN relaxation (9 atoms, 324 k-points, 6 steps): 21 s on 4 vCPUs (AMD EPYC).", "Our DFT code, r²SCAN single point with band energies (9 atoms, 360 k-points, bands at 134 k-points): 12 s on 16 vCPUs (AMD EPYC).", "Our DFT code, r²SCAN single point with density of states (9 atoms, 175 k-points, 1,400-point k-mesh for the density of states): 42 s on 4 vCPUs (Intel Xeon).", "Our DFT code, r²SCAN+SOC single point with density of states (9 atoms, 175 k-points, 1,400-point k-mesh for the density of states): 29 s on 16 vCPUs (AMD EPYC).", "Together these used 23 vCPU-minutes."]}}